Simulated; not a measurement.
{"formula": "Sc3Mg4Pd4", "space_group": "Immm", "property": "orbital make-up of the electronic states", "method": {"name": "r²SCAN, with Löwdin's projections of the states", "program": "our DFT code", "known_error": "In our tests on 61 crystals, our DFT code and VASP agreed within 0.05 eV on a centre and 1 point on a share nine times in ten, but another choice of orbitals often changes a share by 10 to 60% of itself, and typically moves a centre by 0.1 eV, or by 0.3 for an early metal's d and 0.7 for a metal's p."}, "notes": ["Our DFT code projects the states on free atoms' orbitals, made orthogonal by Löwdin's method, and our own script averages over energy, so counts and shares are approximate.", "A shell's centre is the mean energy of the middle 80% of its filled states, over all its element's atoms, and its marks are the means around their 10% and 90% points. Its count includes its share of the bonds, so a formally empty shell has one too.", "Energies are from the Fermi level, and states are counted down to −12 eV, or −17 for Sc 3d. A shell may have gaps between its marks, so its centre is a mean and needn't be a level. Weight in a distant band can pull a mark far out, and the centre too.", "Densities of states are of both spins, and are converged to about 5%, except beside narrow peaks and in dips. Those at the Fermi level are averaged over about 0.1 eV, so beside a steep edge they take in its tail.", "The d shell of Sc is wide enough to take in part of the neighbours' states, so its weight in the filled states and at the Fermi level can be too high."], "caution": "Some of these results are doubtful; see the notes after them.", "structure": {"cell": {"a": 3.293, "b": 8.056, "c": 15.82}, "sites": [["Sc", "2a", 0, 0, 0], ["Sc", "4j", 0.5, 0, 0.4003], ["Mg", "8l", 0, 0.3139, 0.3333], ["Pd", "4h", 0, 0.2062, 0.5], ["Pd", "4i", 0, 0, 0.2619]], "relaxed_in": "r²SCAN", "starting_structure": "a calculated one from the Alexandria database"}, "values": {"filled_shells": {"Sc 3d": {"electrons_per_atom": 1.8, "centre_eV": -1.99, "lower_mark_eV": -4.2, "upper_mark_eV": -0.2}, "Pd 4d": {"electrons_per_atom": 9.5, "centre_eV": -3.55, "lower_mark_eV": -4.3, "upper_mark_eV": -2.7}}, "states_at_the_fermi_level_per_eV_per_atom": 0.55, "mean_states_per_eV_per_atom_in_ranges_from_the_fermi_level": {"−1.5 to 0 eV": 0.45, "−0.3 to 0 eV": 0.52, "0 to 0.3 eV": 0.63, "0 to 1.5 eV": 0.74}, "shares_at_the_fermi_level_percent": {"Sc 3d": 46, "Pd 4d": 7, "the rest": 47}, "states_at_the_fermi_level_per_eV_per_atom_of_its_element": {"Sc 3d": 0.93, "Pd 4d": 0.11}}, "ground_state": {"method": "r²SCAN", "program": "our DFT code", "energy_above_hull_meV_per_atom": 59, "magnetic_order": "none"}, "notes_on_the_results": {"notes": ["Within 1.5 eV of the Fermi level the density of states, per eV and atom and averaged over about 0.1 eV, is highest (1.05) at +1.25 eV. Within 1.5 eV of the Fermi level it is lowest (0.33) at the lower end of that range.", "The rest of the states lies in shells that aren't named, such as most elements' outer s, or in no orbital, as between the atoms. At the Fermi level it is so large that the named shells are a poor description. Most metals' empty p shells aren't projected on, so their neighbours' counts and shares take in part of that weight."]}, "run_times": {"this_property": ["Our DFT code, r²SCAN single point with density of states (11 atoms, 11×11×11 k-mesh, 20×20×20 k-mesh for the density of states): 2.5 min on 16 vCPUs (Intel Xeon)."]}}